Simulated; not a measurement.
{"formula": "Sr(ClO4)2·4H2O", "space_group": "P-1", "property": "band gap", "method": {"name": "HSE06, without phonons or spin–orbit coupling, but for the values that name the coupling", "program": "dft"}, "notes": ["Coordinates of k are in the reciprocal axes of the conventional cell."], "values": {"band_gap_eV": 7.78, "gap_type": "indirect, but nearly direct", "valence_top_at": "zone-boundary point k = (0, 0, 0.5)", "conduction_bottom_at": "Γ", "least_direct_gap_eV": 7.79, "least_direct_gap_at": "Γ", "band_gap_with_spin_orbit_eV": 7.78}, "structure": {"cell": {"a": 7.034, "b": 7.36, "c": 9.736, "alpha": 87.54, "beta": 86.65, "gamma": 72.6}, "sites": [["Sr", "2i", 0.0423, 0.428, 0.226], ["H", "2i", 0.0817, 0.2169, 0.9696], ["H", "2i", 0.1503, 0.7315, 0.0271], ["H", "2i", 0.2305, 0.6694, 0.5197], ["H", "2i", 0.2468, 0.4527, 0.5117], ["H", "2i", 0.2704, 0.1425, 0.4686], ["H", "2i", 0.3463, 0.0417, 0.122], ["H", "2i", 0.4312, 0.2008, 0.3798], ["H", "2i", 0.4467, 0.1905, 0.0624], ["Cl", "2i", 0.1375, 0.0171, 0.7146], ["Cl", "2i", 0.4729, 0.6615, 0.2051], ["O", "2i", 0.0136, 0.0803, 0.2731], ["O", "2i", 0.0405, 0.6788, 0.0166], ["O", "2i", 0.0431, 0.2167, 0.682], ["O", "2i", 0.1859, 0.5685, 0.5636], ["O", "2i", 0.2386, 0.9962, 0.8416], ["O", "2i", 0.2924, 0.2466, 0.4116], ["O", "2i", 0.2797, 0.9365, 0.6021], ["O", "2i", 0.3235, 0.177, 0.1044], ["O", "2i", 0.3237, 0.42, 0.8464], ["O", "2i", 0.3822, 0.5102, 0.232], ["O", "2i", 0.3654, 0.7879, 0.0953], ["O", "2i", 0.4625, 0.7683, 0.326]], "relaxed_in": "r²SCAN+rVV10", "starting_structure": "a calculated one from the Materials Project"}, "ground_state": {"method": "r²SCAN+rVV10", "program": "dft", "energy_above_hull_meV_per_atom": 34, "band_gap_eV": 6.38, "magnetic_order": "none"}, "notes_on_the_results": {"notes": ["Spin–orbit coupling doesn't change the gap in r²SCAN on this structure, and so is taken not to change HSE06's."], "on_the_method": {"known_error": "In our tests on 19 crystals other than halides to which it gave over 6 eV, HSE06 missed the measured gap, mostly an edge of absorption, by 0.65 eV on average, and was usually too narrow."}}, "run_times": {"this_property": ["HSE06 single point with band energies (46 atoms, 12 k-points, bands at 6 k-points): 40 s on 16 vCPUs (AMD EPYC).", "r²SCAN single point, 2 runs (46 atoms): 10 s (24 k-points) and 23 s (90 k-points) on 16 vCPUs (AMD EPYC).", "r²SCAN single point with band energies, 2 runs (46 atoms, 24 k-points): 14 s (bands at 29 k-points) and 25 s (bands at 110 k-points) on 16 vCPUs (AMD EPYC).", "r²SCAN+SOC single point with band energies (46 atoms, 24 k-points, with a search for the band edges over many further k-points): 29 s on 16 vCPUs (AMD EPYC).", "Together these used 38 vCPU-minutes.", "Of these, the runs added for a study of the band edges with spin–orbit coupling (methods run: r²SCAN, r²SCAN+SOC) used 27 vCPU-minutes.", "A calculation may also rest on runs that weren't added for it."]}}